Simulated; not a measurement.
{"formula": "GeSiAsP", "space_group": "P3m1", "property": "orbital make-up of the electronic states", "method": {"name": "r²SCAN+rVV10, with Löwdin's projections of the states", "program": "our DFT code", "known_error": "In our tests on 61 crystals, our DFT code and VASP agreed within 0.05 eV on a centre and 1 point on a share nine times in ten, but another choice of orbitals often changes a share by 10 to 60% of itself, and typically moves a centre by 0.1 eV, or by 0.3 for an early metal's d and 0.7 for a metal's p."}, "notes": ["Our DFT code projects the states on free atoms' orbitals, made orthogonal by Löwdin's method, and our own script averages over energy, so counts and shares are approximate.", "A shell's centre is the mean energy of the middle 80% of its filled states, over all its element's atoms, and its marks are the means around their 10% and 90% points. Its count includes its share of the bonds, so a formally empty shell has one too.", "Energies are from the valence-band top, and states are counted down to −17 eV. A shell may have gaps between its marks, so its centre is a mean and needn't be a level. Weight in a distant band can pull a mark far out, and the centre too.", "The shares of the highest filled and the lowest empty state are means over any states that are degenerate with them. Those within 0.3 eV can differ, since a flatter band nearby can outweigh that state.", "The rest of the states lies in shells that aren't named, such as most elements' outer s, or in no orbital, as between the atoms."], "caution": "The crystal's structure or ground state is in some doubt; see the notes after the results.", "values": {"filled_shells": {"Ge 4s": {"electrons_per_atom": 1.3, "centre_eV": -9.88, "lower_mark_eV": -13.8, "upper_mark_eV": -5.3}, "Ge 4p": {"electrons_per_atom": 2.6, "centre_eV": null, "lower_mark_eV": null, "upper_mark_eV": -1.8}, "Si 3p": {"electrons_per_atom": 2.5, "centre_eV": null, "lower_mark_eV": null, "upper_mark_eV": -2.7}, "As 4s": {"electrons_per_atom": 1.7, "centre_eV": -10.85, "lower_mark_eV": -13.8, "upper_mark_eV": -4.0}, "As 4p": {"electrons_per_atom": 3.4, "centre_eV": -3.54, "lower_mark_eV": -8.2, "upper_mark_eV": -1.5}, "P 3p": {"electrons_per_atom": 3.6, "centre_eV": -4.21, "lower_mark_eV": -8.5, "upper_mark_eV": -1.8}}, "shares_within_0.3_eV_of_the_valence_band_top_percent": {"P 3p": 39, "As 4p": 30, "Ge 4p": 12, "Si 3p": 6, "As 4s": 4, "Ge 4s": 1, "the rest": 7}, "shares_within_0.3_eV_of_the_conduction_band_bottom_percent": {"Si 3p": 30, "P 3p": 16, "As 4p": 10, "Ge 4s": 7, "Ge 4p": 4, "As 4s": 1, "the rest": 32}, "shares_of_the_highest_filled_state_percent": {"P 3p": 43, "As 4p": 29, "Ge 4p": 12, "As 4s": 5, "Si 3p": 4, "the rest": 8}, "shares_of_the_lowest_empty_state_percent": {"Si 3p": 31, "As 4p": 19, "Ge 4s": 15, "P 3p": 9, "Ge 4p": 5, "the rest": 21}}, "structure": {"cell": {"a": 3.648, "c": 7.765}, "sites": [["Ge", "1a", 0, 0, 0], ["Si", "1a", 0, 0, 0.3059], ["As", "1b", "1/3", "2/3", 0.8506], ["P", "1c", "2/3", "1/3", 0.4272]], "relaxed_in": "r²SCAN+rVV10", "starting_structure": "a calculated one from the Alexandria database"}, "ground_state": {"method": "r²SCAN+rVV10", "program": "our DFT code", "energy_above_hull_meV_per_atom": 53, "magnetic_order": "none"}, "notes_on_the_results": {"notes": ["Part of Ge 4p lies far down, among the s bands, which pull its lower mark down to −11.6 eV, and can pull its centre too, which comes out at −4.88 eV, so neither is given as a value.", "Part of Si 3p lies far down, among the s bands, which pull its lower mark down to −12.1 eV, and can pull its centre too, which comes out at −5.82 eV, so neither is given as a value.", "The remaining notes are on the crystal's structure and ground state.", "In r²SCAN+rVV10, a gap as narrow as this crystal's is often half the real one, or less."]}, "run_times": {"this_property": ["Our DFT code, r²SCAN+rVV10 single point with density of states (4 atoms, 324 k-points, 2,268-point k-mesh for the density of states): 24 s on 4 vCPUs (AMD EPYC)."]}}